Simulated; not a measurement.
{"formula": "CoNiGe", "space_group": "Pnma", "property": "altermagnetism and spin splitting", "method": {"name": "r²SCAN", "program": "dft", "known_error": "Its classing of a given order agreed with a second analysis for all 137 antiferromagnets in our tests, so it is as sure as the calculated order and structure."}, "notes": ["In the calculated order, spins are opposed in half of the Co–Co pairs at 2.80 Å and in all at 3.65 Å. The real crystal's pattern can be another.", "The remaining notes are on the crystal's structure and ground state.", "r²SCAN puts the magnetic metals Cr, Fe and Co too low in energy beside many of their compounds, so one that has been made can seem unstable, most of all where that element is among its competing phases.", "r²SCAN can give a metal moments that are too large, or that the real one lacks, and can choose the wrong order."], "caution": "The crystal's structure or ground state is in some doubt; see the notes after the results.", "structure": {"cell": {"a": 4.99, "b": 3.828, "c": 7.216}, "sites": [["Co", "4c", 0.182, 0.25, 0.0652], ["Ni", "4c", 0.0358, 0.25, 0.7196], ["Ge", "4c", 0.209, 0.25, 0.3944]], "relaxed_in": "r²SCAN", "starting_structure": "a calculated one from the Alexandria database"}, "values": {"is_altermagnet": false, "largest_spin_moment_within_a_sphere_μB": 1.1, "best_other_order_less_best_altermagnet_meV_per_magnetic_atom": -31}, "ground_state": {"method": "r²SCAN", "program": "dft", "energy_above_hull_meV_per_atom": 68, "magnetic_order": "antiferromagnetic"}, "notes_on_the_results": {"notes": ["It isn't an altermagnet, since a translation takes one spin's atoms to the other's, which makes the two spins' bands the same at every k-point. Of the orders that were searched, the best altermagnet lies 31 meV per Co higher. That compares the best order of each sort on the structure and k-points of the search's rougher runs, and so leaves out what each gains by relaxing.", "The remaining notes are on the crystal's structure and ground state.", "Learned potentials relaxed some other structures of this formula and put them higher, and DFT didn't calculate them, so one may still be lower.", "In its magnetic order, a distortion strains the crystal by up to 0.3% and shifts atoms by up to 0.01 Å, which is averaged out in the structure that is given."]}}